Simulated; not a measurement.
{"formula": "BaTaVO6", "space_group": "P3", "property": "Seebeck coefficient against doping and temperature", "of": {"carriers": "holes"}, "method": {"name": "Boltzmann equation at a constant relaxation time, on r²SCAN's bands with spin–orbit coupling", "program": "The DFT code and BoltzTraP2 26.3.1", "known_error": "In our only tests with gaps over 1 eV in r²SCAN, on three oxides and TiCoSb, whose gaps reach 2.2 eV, it fell short of all 14 measured coefficients, typically by a third."}, "notes": ["BoltzTraP2 interpolated the bands from 64 k-points that symmetry leaves distinct, and misses further points near the edges by about 2 meV.", "Each mass is that of one parabolic band with as many holes and the same conductivity or Seebeck coefficient.", "The values without an axis are for grains of all orientations side by side.", "While one sign of carrier conducts, the coefficient depends on how the relaxation time changes with energy, and not on its length. The second set of values has scattering in proportion to the density of states, which in doped crystals missed measurements by more, nearly always falling short, and sometimes had the wrong sign.", "Doping only moves the Fermi level in the static crystal's bands, which is crude at 10²¹ per cm³. Phonon drag and polarons are left out, and whether the crystal can be so doped or so heated isn't calculated.", "The remaining notes are on the crystal's structure and ground state.", "In our tests on thirteen oxides of pentavalent V, the gap in r²SCAN was from 13% narrower than the measured one to 30% wider, and more often wider."], "caution": "Some of these results are doubtful; see the notes after them.", "values": {"net_doping_per_cm3": [1e+18, 1e+19, 1e+20, 1e+21], "seebeck_coefficient_microvolt_per_K": {"300 K": [615, 418, 236, 133], "600 K": [776, 578, 383, 208], "900 K": [838, 640, 443, 251]}, "seebeck_coefficient_with_scattering_by_density_of_states_microvolt_per_K": {"300 K": [528, 331, 141, 7], "600 K": [651, 453, 258, 86], "900 K": [731, 533, 336, 150]}, "seebeck_coefficient_by_axis_microvolt_per_K": {"a": {"300 K": [618, 421, 238, 132], "600 K": [775, 577, 382, 207], "900 K": [837, 639, 442, 250]}, "c": {"300 K": [607, 410, 231, 137], "600 K": [777, 579, 385, 212], "900 K": [841, 643, 446, 254]}}, "conductivity_over_relaxation_time_1e18_per_ohm_m_s": {"300 K": [0.011, 0.11, 1.1, 8.0], "600 K": [0.0069, 0.069, 0.68, 5.9], "900 K": [0.0048, 0.048, 0.48, 4.4]}, "conductivity_over_relaxation_time_by_axis_1e18_per_ohm_m_s": {"a": {"300 K": [0.012, 0.11, 1.1, 8.5], "600 K": [0.0073, 0.073, 0.71, 6.2], "900 K": [0.005, 0.05, 0.5, 4.6]}, "c": {"300 K": [0.01, 0.1, 0.95, 7.1], "600 K": [0.0063, 0.063, 0.62, 5.4], "900 K": [0.0044, 0.044, 0.44, 4.1]}}, "fermi_level_below_the_valence_band_top_eV": {"300 K": [-0.12, -0.06, 0.01, 0.1], "600 K": [-0.32, -0.2, -0.08, 0.05], "900 K": [-0.56, -0.39, -0.21, -0.02]}, "conductivity_mass_in_electron_masses": {"300 K": [2.5, 2.5, 2.7, 3.5], "600 K": [4.1, 4.1, 4.1, 4.8], "900 K": [5.8, 5.8, 5.9, 6.4]}, "seebeck_mass_in_electron_masses": {"300 K": [2.6, 2.6, 2.8, 5.2], "600 K": [4.4, 4.5, 4.6, 5.2], "900 K": [4.8, 4.8, 4.8, 4.9]}, "highest_power_factor_over_relaxation_time_1e10_W_per_m_K2_s": {"300 K": 14, "600 K": 26, "900 K": 28}, "doping_at_that_power_factor_per_cm3": {"300 K": 1e+21, "600 K": 1e+21, "900 K": 1e+21}, "seebeck_coefficient_at_that_power_factor_microvolt_per_K": {"300 K": 133, "600 K": 208, "900 K": 251}, "gap_of_these_bands_eV": 2.89}, "structure": {"cell": {"a": 5.196, "c": 5.696}, "sites": [["Ba", "1a", 0, 0, 0], ["Ta", "1b", "1/3", "2/3", 0.4582], ["V", "1c", "2/3", "1/3", 0.5405], ["O", "3d", 0.398, 0.0158, 0.3049], ["O", "3d", 0.4083, 0.3977, 0.6917]], "relaxed_in": "r²SCAN", "starting_structure": "a calculated one from the Alexandria database"}, "ground_state": {"method": "r²SCAN", "program": "dft", "energy_above_hull_meV_per_atom": 78, "magnetic_order": "none"}, "notes_on_the_results": {"notes": ["The bands have a gap of 2.89 eV, against a gap of 2.91 eV without spin–orbit coupling.", "Within 0.3 eV of their top, the valence bands have maxima at Γ (one valley), at a point near k = (0.67, −0.33, 0.15) (2 valleys, in one spin–orbit branch, 0.12 eV lower), at L (3 valleys, 0.12 eV lower), at a point near k = (0.67, −0.33, 0.17) (2 valleys, in one spin–orbit branch, 0.14 eV lower) and further off at other points. Here k is in the reciprocal axes of the conventional cell. Valleys with a barrier of under 15 meV between them count as one. Where the coupling parts the spins, a valley that is named for a point may lie beside it.", "The highest power factor is sought among the dopings of 10¹⁷ to 10²¹ per cm³ that give the coefficient the carriers' own sign, and leave the Fermi level within 0.5 eV of the gap. At 300, 600 and 900 K it is still rising at one of those limits."]}, "run_times": {"this_property": ["r²SCAN+SOC single point with band energies, 2 runs (9 atoms, 81 k-points): 12 s (bands at 36 k-points) and 13 s (bands at 60 k-points) on 16 vCPUs (Intel Xeon).", "BoltzTraP2, band interpolation and Boltzmann transport (9 atoms, 18 bands, 64 irreducible k-points): 11 s on 4 vCPUs (AMD EPYC).", "BoltzTraP2, band interpolation and search for valleys (9 atoms, 18 bands, 64 irreducible k-points): 3 s on 4 vCPUs (AMD EPYC).", "Together these used 7.6 vCPU-minutes."]}}